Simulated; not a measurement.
{"formula": "Ag2MgFeF7", "space_group": "Imma", "property": "relaxed structure and formation energy", "method": {"name": "r²SCAN+U (U = 2.5 eV on Fe)", "program": "dft", "known_error": "On oxides and halides with a U in our tests, it missed measured formation enthalpies by 0.03 eV per atom and volumes by 1% on average. Its competing phases and elements may have used one too. Put on one zero, their energies agreed within 0.13 meV per atom in nine of ten, but about one magnetic run in fifty ended in another state."}, "notes": ["A learned potential took the relaxation's first steps, and DFT finished it. No distortion of lower symmetry was looked for, except any that an order of spins or orbitals brings, so the crystal may be unstable against one.", "The hull is built from a list of measured and predicted phases of these elements, in the same method. Most of those were relaxed by a learned potential and then loosely by DFT, which in a few left the potential's cell as it was.", "The energies of the metals with a U, and of O₂, F₂ and Cl₂, each have a shift that is fitted to measured formation enthalpies.", "In our tests on fluorides of Cr and Co, the method favoured the metal's higher valence by about 0.2 eV per metal atom, which bears on the energy above the hull.", "A label such as Ag1 counts that element's sites, in the structure's order.", "The formation energy is relative to fcc Ag, hcp Mg, Fe's fitted energy and F₂'s fitted energy.", "Our list of phases has no other structure of this formula, so none was compared.", "In our tests on five chlorides and bromides, the gap in r²SCAN with a U was up to 1.5 eV too narrow. We have tested no fluoride, whose gap may be several eV too narrow.", "r²SCAN+U can choose the wrong magnetic order, or give one to a crystal that really has none."], "structure": {"cell": {"a": 7.309, "b": 10.3, "c": 7.69}, "sites": [["Ag", "4a", 0, 0, 0], ["Ag", "4c", 0.25, 0.25, 0.25], ["Mg", "4d", 0.25, 0.25, 0.75], ["Fe", "4b", 0, 0, 0.5], ["F", "4e", 0, 0.25, 0.8387], ["F", "8h", 0, 0.0943, 0.2784], ["F", "16j", 0.1928, 0.1155, 0.5734]], "relaxed_in": "r²SCAN+U (U = 2.5 eV on Fe)", "before_relaxation": {"source": "a guess, made by putting other elements into another crystal's structure, and relaxing or resizing it with learned potentials", "space_group": "Imma", "cell": {"a": 7.267, "b": 10.269, "c": 7.712}, "sites": [["Ag", "4a", 0, 0, 0], ["Ag", "4c", 0.25, 0.25, 0.25], ["Mg", "4d", 0.25, 0.25, 0.75], ["Fe", "4b", 0, 0, 0.5], ["F", "4e", 0, 0.25, 0.8383], ["F", "8h", 0, 0.0941, 0.2795], ["F", "16j", 0.194, 0.1152, 0.5737]]}}, "values": {"formation_energy_eV_per_atom": -2.453, "energy_above_hull_meV_per_atom": 2, "band_gap_eV": 2.04, "gap_is_direct": false, "least_direct_gap_eV": 2.08, "density_g_per_cm3": 4.92, "volume_Å3_per_atom": 13.16, "magnetic_order": "antiferromagnetic", "kind_of_order_is_decided_in_this_method": true, "net_moment_μB_per_formula_unit": 0.0, "dimensions_of_bonding": 3, "is_polar": false, "nearest_neighbours_Å": {"Fe–F": 1.93, "Mg–F": 1.95, "Ag–F": 2.35}, "neighbours": {"Ag1": "8 F (2 at 2.35, 4 at 2.60 and 2 at 2.86 Å) [AgF₈ hexagonal bipyramid]", "Ag2": "8 F (4 at 2.44 and 4 at 2.88 Å)", "Mg": "6 F (2 at 1.95 and 4 at 1.98 Å) [MgF₆ octahedron]", "Fe": "6 F (4 at 1.93 and 2 at 1.96 Å) [FeF₆ octahedron, angles 86 to 94°]", "F1": "2 Mg at 1.95 Å (139° apart) and 2 Ag at 2.86 Å", "F2": "1 Fe at 1.96 Å and 3 Ag (1 at 2.35 and 2 at 2.44 Å)", "F3": "1 Fe at 1.93 Å, 1 Mg at 1.98 Å and 2 Ag at 2.60 and 2.88 Å"}, "shortest_distances_of_other_pairs_Å": {"Ag–Ag": 3.65, "Ag–Fe": 3.65, "Mg–Mg": 3.65, "Ag–Mg": 3.7, "Mg–Fe": 3.7}, "lowest_mixture_of_other_formulas": [{"formula": "Ag2FeF5", "space_group": "Immm", "share_of_atoms": 0.727, "formation_energy_eV_per_atom": -1.932, "structure_is_by_analogy": true}, {"formula": "MgF2", "space_group": "P4_2/mnm", "share_of_atoms": 0.273, "formation_energy_eV_per_atom": -3.849, "structure_is_from": "the Materials Project"}], "energy_above_that_mixture_meV_per_atom": 2}, "notes_on_the_results": {"notes": ["Through its 8 F, Ag1 shares edges with 4 Ag, 4 Mg and 2 Fe, and corners with 2 Ag and 2 Fe. Through its 8 F, Ag2 shares edges with 6 Ag, 2 Mg and 4 Fe. Through its 6 F, Mg shares edges with 6 Ag, and corners with 2 Mg (Mg–F–Mg 139°) and 4 Fe. Through its 6 F, Fe shares edges with 6 Ag, and corners with 2 Ag and 4 Mg.", "The relaxed crystal is itself among the listed phases, one built by analogy with a form of Na₂MgFeF₇.", "Occupations of the d shells' natural orbitals, out of 1 for each spin, with U = 2.5 eV on Fe: Fe, majority 0.99 × 5 and minority 0.20 × 2, 0.08 × 3.", "The band gap is indirect, from a point near k = (0.5, 0, 0) to Γ. The least direct gap lies at the zone-boundary point k = (0.5, 0, 0.5). Here k is in the reciprocal axes of the conventional cell."]}, "run_times": {"relaxation_and_ground_state": ["The learned potential PET-OMat, first guess at the structure, which DFT may not use (22 atoms): 9 s on 4 vCPUs (AMD EPYC).", "r²SCAN+U single point, 6 runs (22 atoms): from 15 s (45 k-points, light settings) to 28 s (4×4×4 k-mesh, spin-polarised, light settings) on 4 vCPUs (AMD EPYC), summing to 2.2 min.", "r²SCAN+U single point, 8 runs (spin-polarised): from 11 s (22 atoms, 45 k-points, light settings) to 39 s (44 atoms, 24 k-points, light settings) on 16 vCPUs (AMD EPYC), summing to 2.8 min.", "r²SCAN+U relaxation (22 atoms, 3×3×3 k-mesh, spin-polarised, 5 steps): 10 s on 16 vCPUs (AMD EPYC).", "r²SCAN+U single point with band energies, 2 runs (22 atoms, 5×5×5 k-mesh, spin-polarised): 25 s (bands at 52 k-points) and 47 s (bands at 78 k-points) on 16 vCPUs (AMD EPYC).", "Together these used 76 vCPU-minutes."]}}